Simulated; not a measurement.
{"formula": "TeSe2", "space_group": "C2/m", "property": "phonon spectrum", "method": {"name": "harmonic phonons by finite displacements in r²SCAN+rVV10", "program": "Our DFT code for the forces and phonopy 4.13 for the interpolation, with our own scripts for the force constants and sums", "known_error": "In our tests of r²SCAN, 11 of 136 crystals with a measured structure had an imaginary mode, and in 7 crystals whose lowest mode was at 20i to 73i cm⁻¹, VASP's lay within 9 cm⁻¹ of it."}, "notes": ["The force constants are from frozen waves at 6 distinct wavevectors, on a superlattice that is at least 7 Å across.", "The LO–TO splitting is from Born charges and ε∞ found by perturbation theory in our DFT code with r²SCAN.", "The zone's boundary is listed only where a wave doubles the cell.", "The dispersion's lines are in the reciprocal axes of the conventional cell, and run from Γ up to the wave that doubles the primitive cell. A point with * is interpolated, which is least sure for the lowest branches, and can make a real mode imaginary. At ζ = 0 the longitudinal modes have their shift for that direction. On a superlattice under 10 Å across, a low mode with * can be off by half or more, as one was in our test of HfVGe.", "A negative frequency is an imaginary one.", "Wavevectors q are in the reciprocal axes of the conventional cell.", "The values leave out spin–orbit coupling.", "The remaining notes are on the crystal's structure and ground state.", "Without spin–orbit coupling, a narrow gap in r²SCAN+rVV10 of a compound of Sb, Te, Hg or Tl can be too wide as well as too narrow."], "caution": "Some of these results are doubtful; see the notes after them.", "values": {"has_imaginary_modes": true, "most_imaginary_frequency_cm-1": -42, "most_imaginary_at": "Γ", "highest_frequency_cm-1": 261, "optical_frequencies_at_gamma_cm-1": [-42, 113, 133, 161, 169, 254], "frequencies_at_zone_boundary_cm-1": {"q = (1, 0, 0)": [-40, 11, 19, 50, 119, 130, 161, 167, 256], "q = (1/2, 1/2, 0)": [-33, 54, 58, 102, 128, 136, 137, 149, 259], "q = (1/2, 1/2, 1/2)": [6, 56, 71, 90, 94, 131, 140, 144, 252], "q = (1, 0, 1/2)": [25, 26, 74, 74, 115, 126, 149, 181, 261], "q = (0, 0, 1/2)": [30, 37, 43, 68, 119, 125, 149, 179, 261]}, "dispersion_cm-1": {"(ζ, 0, 0)": {"ζ = 0": [-42, 0, 0, 0, 113, 133, 161, 171, 254], "ζ = 1/4*": [-41, 5, 7, 20, 114, 133, 161, 171, 255], "ζ = 1/2*": [-41, 9, 14, 36, 116, 132, 161, 169, 255], "ζ = 3/4*": [-40, 11, 18, 46, 118, 130, 161, 168, 256], "ζ = 1": [-40, 11, 19, 50, 119, 130, 161, 167, 256]}, "(0, ζ, 0)": {"ζ = 0": [0, 0, 0, 113, 133, 143, 161, 169, 254], "ζ = 1/4*": [-16, 39, 82, 90, 131, 137, 152, 156, 256], "ζ = 1/2*": [-34, 54, 59, 102, 128, 136, 137, 149, 259], "ζ = 3/4*": [19, 59, 80, 97, 122, 128, 149, 149, 258], "ζ = 1": [-40, 11, 19, 50, 119, 130, 161, 167, 256]}, "(0, 0, ζ)": {"ζ = 0": [-42, 0, 0, 0, 119, 133, 161, 185, 254], "ζ = 1/8*": [-33, 6, 22, 28, 114, 132, 162, 183, 255], "ζ = 1/4*": [-7, 15, 46, 50, 107, 129, 162, 180, 257], "ζ = 3/8*": [26, 27, 52, 63, 111, 126, 155, 179, 260], "ζ = 1/2": [30, 37, 43, 68, 119, 125, 149, 179, 261]}}, "density_of_states": {"bin_width_cm-1": 20, "percent_of_modes": [3, 9, 9, 10, 12, 10, 16, 13, 5, 0, 0, 0, 11, 0], "percent_imaginary": 1.7}, "mean_frequency_cm-1": null, "zero_point_energy_meV_per_atom": null, "vibrational_entropy_J_per_K_mol_atoms": null, "isochoric_heat_capacity_J_per_K_mol_atoms": null}, "structure": {"cell": {"a": 10.18, "b": 3.925, "c": 5.105, "beta": 109.18}, "sites": [["Te", "2a", 0, 0, 0], ["Se", "4i", 0.4044, 0, 0.5841]], "relaxed_in": "r²SCAN+rVV10", "starting_structure": "a calculated one from the Alexandria database"}, "ground_state": {"method": "r²SCAN+rVV10", "program": "our DFT code", "energy_above_hull_meV_per_atom": 58, "magnetic_order": "none"}, "notes_on_the_results": {"notes": ["There are imaginary modes at 3 of the 6 wavevectors that were calculated. The lowest calculated mode is 42i cm⁻¹ at Γ. It has 55% of its kinetic energy on Te and 45% on Se, and moves the atoms mostly along b. Te moves furthest. So the crystal would distort at 0 K, unless zero-point motion prevents it. Heat can make such a structure stable, which harmonic phonons can't show.", "The optical frequencies at Γ are without the shift of the longitudinal modes, which takes none above the highest.", "The sums over the modes don't count as values, since they need every mode to be real. With every imaginary mode, which is 1.7% of all, taken as a real one of the same size, the sums over the zone give a mean frequency of 115 cm⁻¹, a zero-point energy of 21.4 meV per atom, and at 298 K an entropy of 45.2 and a heat capacity of 24.1 J/(K·mol of atoms). The lowest gap in the spectrum runs from 184 to 252 cm⁻¹.", "The remaining notes are on the crystal's structure and ground state.", "The crystal lies 58 meV per atom above another structure of this formula, one from the Materials Project in space group C2, whose strongest bonds, judged by their lengths, form chains."]}, "run_times": {"this_property": ["Our DFT code, r²SCAN+rVV10 single point, 9 runs (3 atoms, 640 k-points): 19 to 35 s each on 4 vCPUs (Intel Xeon), summing to 4.6 min.", "Our DFT code, r²SCAN+rVV10 single point, 26 runs (6 atoms, 320 k-points): 7 to 28 s each on 16 vCPUs, summing to 5.7 min.", "Our DFT code, r²SCAN DFPT permittivity and Born charges with their ground state (3 atoms, 240 k-points, 1,089-point k-mesh for the density and further k-points of its own for the field's response): 26 s on 16 vCPUs (Intel Xeon).", "phonopy, phonon spectrum and thermal properties from given force constants (3 atoms): 2 s on 4 vCPUs (AMD EPYC).", "phonopy, phonon density of states from given force constants (3 atoms): 1 s on 4 vCPUs (AMD EPYC).", "phonopy, phonon dispersion from given force constants (3 atoms): 1 s on 4 vCPUs (AMD EPYC).", "Together these used 1.9 vCPU-hours."]}}